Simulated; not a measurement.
{"formula": "TiNiP", "space_group": "P-62m", "property": "magnetic ordering temperature, exchange couplings and magnons", "method": {"name": "r²SCAN linear response, with a classical Monte Carlo", "program": "The DFT code and UppASD 6.0.2"}, "notes": ["The spins are turned slightly, with all the electrons free to relax, and the energy is mapped on E = −Σ J e·e over pairs of unit vectors, so a positive J favours parallel spins.", "The Curie–Weiss temperature is much rougher than an ordering temperature, and can have the wrong sign where couplings compete.", "A coupling's neighbours are the number of such pairs that an atom of its first site has, on average."], "caution": "Some of these results are doubtful; see the notes after them.", "values": {"curie_temperature_K": 85, "mean_field_temperature_K": 104, "curie_weiss_temperature_K": 104, "model_keeps_the_order": true, "magnon_bandwidth_meV": 179, "spin_wave_stiffness_meV_Å2": 408, "exchange_stiffness_pJ_per_m": 2.0, "mean_spins_with_what_they_induce_μB": {"Ti": 0.46}, "chief_couplings": [{"pair": "Ti–Ti", "distance_Å": 3.14, "neighbours": 4, "J_meV": 2.27}, {"pair": "Ti–Ti", "distance_Å": 3.59, "neighbours": 2, "J_meV": -3.18}, {"pair": "Ti–Ti", "distance_Å": 4.24, "neighbours": 2, "J_meV": 2.45}, {"pair": "Ti–Ti", "distance_Å": 4.77, "neighbours": 8, "J_meV": 0.56}, {"pair": "Ti–Ti", "distance_Å": 5.56, "neighbours": 4, "J_meV": 0.89}, {"pair": "Ti–Ti", "distance_Å": 5.98, "neighbours": 2, "J_meV": 1.18}, {"pair": "Ti–Ti", "distance_Å": 5.98, "neighbours": 4, "J_meV": 0.55}, {"pair": "Ti–Ti", "distance_Å": 6.12, "neighbours": 2, "J_meV": 0.85}]}, "structure": {"cell": {"a": 5.984, "c": 3.592}, "sites": [["Ti", "3f", 0.4093, 0, 0], ["Ni", "3g", 0.7453, 0, 0.5], ["P", "1a", 0, 0, 0], ["P", "2d", "1/3", "2/3", 0.5]], "relaxed_in": "r²SCAN", "starting_structure": "a calculated one from the Alexandria database"}, "ground_state": {"method": "r²SCAN", "program": "dft", "energy_above_hull_meV_per_atom": 40, "magnetic_order": "ferromagnetic"}, "notes_on_the_results": {"notes": ["In this calculation it is a metal. The moment on Ni (0.11 μB) counts as induced, and not as a spin. Induced moments are by Hirshfeld's partitioning.", "All of one atom's couplings add up to: Ti +26.8 meV. The model fades them out between 12 and 24 Å, and each sum is of the faded ones, though the chief couplings are given whole.", "In the model this order is stable against every small turn, so no spiral, canting or other order lies lower.", "Moments this small change their size as they turn, which the model leaves out, so the temperatures may be wrong by a factor of two or more. Couplings that oppose this order cancel 32% of those that favour it. The Monte Carlo's figure is sensitive to errors in that share.", "The magnons are from linear spin-wave theory without anisotropy. Their stiffness is the geometric mean of three principal values that run from 160 to 660 meV Å². The higher magnons would be broadened by the electrons' spin flips. The model holds these small moments at a fixed size, so its magnons may be far off.", "The response is on a k-mesh of 1,134 points, with a smearing of 0.1 eV.", "A metal's distant couplings converge slowly. In our test on 142 metals of up to 16 atoms, by the force theorem, a k-mesh 1.5 times as fine, with the couplings faded out by 36 Å, changed the mean-field temperature by a median 1%. It changed those stiffnesses and magnon speeds that we would give as values by a median 3%, and one in ten by over 14%, and it reversed the order's stability against small turns in 9 of the metals.", "The remaining notes are on the crystal's structure and ground state.", "The crystal lies 40 meV per atom above another structure of this formula, one from the Materials Project in space group Pnma.", "DFT often gives a metal weak moments that the real one lacks, so this one's may not be real."]}, "run_times": {"this_property": ["r²SCAN single point (9 atoms, 200 k-points, spin-polarised, light settings): 14 s on 4 vCPUs (Intel Xeon).", "r²SCAN single point with exchange couplings (9 atoms, 1,134 k-points, spin-polarised): 14 min on 8 vCPUs (Intel Xeon).", "UppASD, classical Heisenberg Monte Carlo temperature scan with the model's ground state and spin waves (3 spins and 2,352 couplings per cell, supercells of some thousands of spins): 4.5 min on 4 vCPUs (Intel Xeon).", "Together these used 2.2 vCPU-hours."]}}